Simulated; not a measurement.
{"material": "amorphous Ge₄₂As₂₄Se₃₄", "nominal_atomic_percent": {"As": 24.0, "Ge": 42.0, "Se": 34.0}, "how_its_cells_were_made": "A learned potential (a NEP) cooled 6 melts of about 100 atoms (starting temperature 1200 K) at 0.7 K/ps, under 0.3 GPa, and another, PET-MAD, annealed them. VASP, in r²SCAN+rVV10 without spin, then relaxed each glass's atoms and volume at 0 K. The melts were cooled under a load, which was chosen to bring six trial glasses near their measured densities. So fast a quench leaves more disorder than a real glass has, and the composition may really crystallise or unmix.", "cell": "Number 4 of 6. One cell's values scatter about the glass's.", "atoms_in_the_cell": {"As": 24, "Ge": 42, "Se": 34}, "structure": {"method": "A learned potential's quench, last relaxed in r²SCAN+rVV10 by our DFT code.", "cubic_cell_side_angstrom": 13.832, "positions_angstrom": {"As": [[12.01, 4.37, 4.13], [0.14, 7.78, 5.89], [5.0, 11.57, 7.17], [9.11, 5.92, 2.43], [10.72, 6.13, 13.55], [3.95, 7.02, 0.64], [9.35, 5.36, 9.66], [6.97, 1.16, 6.45], [10.18, 7.46, 6.09], [12.43, 7.82, 9.53], [13.13, 6.25, 13.4], [13.21, 1.74, 0.33], [4.22, 11.34, 10.86], [5.63, 5.22, 4.31], [4.71, 12.93, 3.7], [2.1, 12.03, 0.52], [12.54, 10.08, 8.53], [10.06, 8.27, 12.57], [4.63, 5.97, 6.54], [12.98, 1.0, 10.39], [3.53, 3.79, 9.82], [13.58, 5.96, 1.92], [8.86, 5.46, 6.6], [12.84, 8.05, 3.0]], "Ge": [[5.55, 4.61, 8.57], [1.09, 0.19, 13.26], [11.97, 11.15, 11.82], [1.16, 10.23, 8.81], [9.71, 11.76, 9.66], [12.23, 6.72, 7.34], [6.04, 0.18, 1.91], [5.24, 7.25, 2.76], [0.44, 1.25, 4.6], [6.56, 8.46, 10.04], [1.44, 6.85, 9.3], [0.99, 8.61, 12.88], [10.66, 3.89, 6.08], [8.06, 4.97, 4.37], [2.23, 9.87, 11.05], [7.75, 7.77, 13.29], [3.68, 12.8, 8.95], [3.92, 12.76, 12.85], [4.82, 1.21, 5.05], [12.75, 12.95, 2.1], [8.89, 11.44, 1.59], [7.55, 7.74, 1.98], [11.16, 13.8, 9.02], [4.43, 3.14, 3.46], [13.71, 3.91, 12.97], [6.3, 2.23, 8.5], [3.98, 1.5, 8.74], [10.6, 4.59, 11.64], [2.15, 5.58, 1.47], [7.86, 1.61, 10.39], [4.77, 9.27, 8.39], [7.08, 12.74, 7.57], [11.02, 6.62, 3.89], [10.43, 13.26, 5.37], [7.01, 5.98, 10.27], [10.03, 7.63, 10.18], [9.47, 1.69, 5.98], [2.5, 13.22, 2.62], [11.6, 1.09, 12.43], [10.73, 3.0, 2.39], [11.27, 9.22, 1.38], [6.23, 9.83, 5.19]], "Se": [[10.4, 12.86, 12.79], [8.14, 9.57, 3.39], [12.31, 13.62, 6.93], [8.5, 2.67, 3.74], [12.38, 4.36, 7.65], [1.95, 1.66, 2.54], [3.22, 7.58, 10.86], [9.13, 11.68, 7.04], [13.12, 10.32, 0.09], [8.23, 13.55, 2.73], [1.54, 12.38, 7.93], [9.76, 1.94, 8.79], [12.79, 4.09, 10.74], [11.06, 11.25, 2.95], [3.01, 1.61, 6.52], [6.16, 12.91, 13.64], [0.11, 12.77, 11.31], [5.5, 2.51, 1.41], [3.09, 1.1, 12.32], [2.09, 8.47, 7.29], [8.62, 9.05, 8.92], [12.73, 9.8, 6.12], [7.01, 5.55, 12.66], [7.42, 12.98, 9.96], [1.95, 4.64, 8.31], [11.88, 1.01, 3.55], [2.63, 9.01, 0.88], [2.45, 4.56, 3.64], [9.79, 2.61, 12.71], [6.27, 7.76, 6.83], [0.66, 12.49, 4.03], [4.3, 9.07, 3.92], [2.22, 4.25, 13.27], [6.44, 9.42, 12.25]]}}, "density": {"method": "The volume that VASP's r²SCAN+rVV10 gave after the learned potential's quench.", "known_error": "It was about 4% under the measured density in 32 chalcogenide glasses and films.", "g_per_cm3": 4.73}, "thermal_conductivity": {"method": "Calculated by the harmonic theory of Allen and Feldman, in r²SCAN+rVV10 without spin, by our plane-wave PAW DFT code. That relaxed the cell's atoms again at its volume, to 0.003 eV/Å, and found its force constants by perturbation theory, at 300 eV and Γ. They were interpolated to 4×4×4 wavevectors, with the long-ranged forces of the Born charges. A mode's diffusivity sums its couplings to the others by the heat flux, and we gave that sum's delta function a Gaussian's standard deviation of 0.47 meV, which is four spacings of the lower half of the modes. The modes have Bose–Einstein statistics, and the structure is frozen at every temperature. Anharmonicity, the long free paths of sound waves, any electrons' heat and a film's interfaces are left out.", "known_error": "It usually reads low, and it failed its check on changes. For about 35 chalcogenide glasses and films at room temperature, it gave a median of about 0.75 of the measured value, and 0.6 to 1.15 for eight in ten. Most bulk selenides read about 0.7, as did Ge₂Sb₂Te₅, the best-measured film, while one laboratory's films and two Te-rich glasses mostly read high. It followed the changes among bulk Ge–Ga–Se glasses, but among like tellurides it did worse than assuming none. Other temperatures are unchecked, and many such glasses soften or crystallise below 600 K.", "at_300_k_w_per_m_k": 0.19, "along_x_y_and_z_at_300_k_w_per_m_k": [0.2, 0.187, 0.184], "by_temperature_w_per_m_k": {"100 K": 0.168, "150 K": 0.181, "200 K": 0.186, "250 K": 0.189, "300 K": 0.19, "400 K": 0.192, "500 K": 0.193, "600 K": 0.193}}, "dielectric_response": {"method": "Perturbation theory in r²SCAN+rVV10 by our DFT code, on one shifted k-point, with the ions' part from the harmonic modes at Γ. One soft mode can dominate that part in a cell.", "known_error": "These weren't checked against measurements, and defect levels in a quenched cell's gap can inflate them. In 99 chalcogenide cells the electronic constant was a median 6% above that of a method in VASP, and the static one 9%. In this cell, the program warned that the k-points may be too few for this response.", "electronic_dielectric_constant": 13.5, "static_dielectric_constant": 20.7, "mean_born_charges_e": {"As": -0.44, "Ge": 1.76, "Se": -1.86}}, "run_times": ["r²SCAN+rVV10 relaxation, perturbation theory with a field and Allen–Feldman sums in our DFT code (100 atoms): 1,074 s on 16 vCPUs (AMD EPYC)."]}